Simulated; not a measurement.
{"formula": "Ti3Se4", "space_group": "C2/m", "property": "relaxed structure and formation energy", "method": {"name": "r²SCAN", "program": "dft", "known_error": "On compounds other than oxides and halides in our tests, it missed measured formation enthalpies by 0.06 eV per atom and volumes by 1.6% on average. Its competing phases and elements may have used any of our builds. Put on one zero, their energies agreed within 0.13 meV per atom in nine of ten, but about one magnetic run in fifty ended in another state."}, "notes": ["A learned potential took the relaxation's first steps, and DFT finished it. No distortion of lower symmetry was looked for, except any that an order of spins or orbitals brings, so the crystal may be unstable against one.", "The hull is built from a list of measured and predicted phases of these elements, in the same method. Most of those were relaxed by a learned potential and then loosely by DFT, which in a few left the potential's cell as it was.", "In our tests the cohesive energies of 22 transition metals missed by 0.4 eV per atom on average, and a compound carries its elements' errors in proportion.", "The states at the Fermi level are averaged over about 0.1 eV.", "A label such as Ti1 counts that element's sites, in the structure's order.", "The formation energy is relative to ω-Ti (lower in r²SCAN than its usual form) and trigonal Se.", "A real form can lie above another if it is made at high pressure or temperature. DFT can also misrank two forms, as r²SCAN puts rutile above anatase, and hcp Co above bcc.", "Without a U, r²SCAN can turn an insulating sulfide or selenide with moments into a metal, as r²SCAN did GaV₄S₈ in our tests, though most such metals had no gap in HSE06 either.", "r²SCAN can give a metal moments that are too large, or that the real one lacks, and can choose the wrong order."], "caution": "Some of these results are doubtful; see the notes after them.", "structure": {"cell": {"a": 13.638, "b": 3.614, "c": 6.459, "beta": 117.57}, "sites": [["Ti", "2a", 0, 0, 0], ["Ti", "4i", 0.2523, 0, 0.2944], ["Se", "4i", 0.1133, 0, 0.4523], ["Se", "4i", 0.3656, 0, 0.0292]], "relaxed_in": "r²SCAN", "before_relaxation": {"source": "a calculated one from the Materials Project", "space_group": "C2/m", "cell": {"a": 13.628, "b": 3.605, "c": 6.477, "beta": 117.65}, "sites": [["Ti", "2a", 0, 0, 0], ["Ti", "4i", 0.2525, 0, 0.2965], ["Se", "4i", 0.1124, 0, 0.452], ["Se", "4i", 0.365, 0, 0.0291]]}}, "values": {"formation_energy_eV_per_atom": -1.356, "energy_above_hull_meV_per_atom": 10, "cohesive_energy_eV_per_atom": 4.81, "band_gap_eV": 0.0, "states_at_fermi_level_per_eV_per_atom": 0.41, "unenhanced_sommerfeld_coefficient_mJ_per_K2_per_mol_of_atoms": 0.95, "density_g_per_cm3": 5.41, "volume_Å3_per_atom": 20.16, "magnetic_order": "antiferromagnetic", "kind_of_order_is_decided_in_this_method": false, "net_moment_μB_per_formula_unit": 0.0, "dimensions_of_bonding": 3, "is_polar": false, "nearest_neighbours_Å": {"Ti–Se": 2.53}, "neighbours": {"Ti1": "6 Se (2 at 2.60 and 4 at 2.64 Å) and 2 Ti at 3.07 Å [TiSe₆ octahedron, angles 86 to 94°]", "Ti2": "6 Se at 2.53 to 2.79 Å and 3 Ti (1 at 3.07 and 2 at 3.24 Å) [TiSe₆ octahedron, angles 80 to 101°]", "Se1": "4 Ti (1 at 2.53, 2 at 2.55 and 1 at 2.60 Å)", "Se2": "5 Ti (2 at 2.64, 2 at 2.67 and 1 at 2.79 Å)"}, "lowest_mixture_of_other_formulas": [{"formula": "Ti2Se3", "space_group": "P2_1/m", "share_of_atoms": 0.714, "formation_energy_eV_per_atom": -1.359, "structure_is_from": "OQMD"}, {"formula": "TiSe", "space_group": "P-6m2", "share_of_atoms": 0.286, "formation_energy_eV_per_atom": -1.281, "structure_is_by_analogy": true}], "energy_above_that_mixture_meV_per_atom": -19}, "measured": ["Measured: band gap 0 eV (metallic, no gap)."], "notes_on_the_results": {"notes": ["Through its 6 Se, Ti1 shares faces with 2 Ti, edges with 2 Ti, and corners with 12 Ti (Ti–Se–Ti 126 to 130°). Through its 6 Se, Ti2 shares a face with 1 Ti, edges with 6 Ti, and corners with 6 Ti (Ti–Se–Ti 126 to 130°).", "The crystal lies 10 meV per atom above another structure of this formula, one from the Materials Project in space group P6_3/m. That structure has a formation energy of −1.366 eV per atom and 21.7 Å³ per atom, and is listed with 14 atoms in its primitive cell. On its own mesh of k-points, that structure's gap is zero in r²SCAN (a full calculation may find another magnetic order, and a gap that differs by about 1 eV). The Materials Project or the COD lists a sample in that space group.", "The relaxed crystal is itself among the listed phases, one from the Materials Project, and the Materials Project or the COD lists a sample in its space group.", "The magnetic order is undecided, since the lowest states are too close to rank with confidence."]}, "run_times": {"relaxation_and_ground_state": ["r²SCAN single point, 2 runs (7 atoms): 8 s (64 k-points, spin-polarised) and 14 s (384 k-points, light settings) on 4 vCPUs (AMD EPYC).", "r²SCAN single point, 19 runs (spin-polarised): from 8 s (7 atoms, 384 k-points, light settings) to 60 s (14 atoms, 7×7×7 k-mesh) on 16 vCPUs, summing to 6.1 min.", "r²SCAN relaxation, 3 runs (spin-polarised): from 44 s (14 atoms, 384 k-points, 5 steps) to 84 s (14 atoms, 150 k-points, 10 steps) on 16 vCPUs, summing to 2.9 min.", "r²SCAN single point, 2 runs (spin-polarised, light settings): 71 s (14 atoms, 192 k-points) and 2.2 min (7 atoms, 384 k-points) on 16 vCPUs (AMD EPYC).", "r²SCAN single point with band energies (14 atoms, 384 k-points, bands at 236 k-points, spin-polarised): 48 s on 16 vCPUs (AMD EPYC).", "Together these used 3.5 vCPU-hours."]}}